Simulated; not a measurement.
{"formula": "Bi2Te3", "space_group": "C2/m", "property": "point defect", "of": {"defect": "Bi on Te's site", "site": ["Te", "4i", 0.4288, 0, 0.1387]}, "method": {"name": "HSE06 supercell at one k-point, with the atoms held where r²SCAN+rVV10 left them after a search in PBEsol, and corrected for its size", "program": "VASP 6.6.1, with our DFT code for the band gap and the permittivities, and pydefect 0.10.1 for the correction", "known_error": "This sort of defect wasn't checked systematically, but donors' levels deeper than 0.1 eV were 0.3 eV from measured ones on average, and anion vacancies' 0.5 eV."}, "notes": ["Only the nearest neighbours are listed, so longer bonds may be left out.", "A shallow level's depth isn't the hybrid's own, since the model takes its mass and permittivity from the study in r²SCAN.", "The remaining notes are on the crystal's structure and ground state.", "Without spin–orbit coupling, the gap in r²SCAN+rVV10 of a compound of Pb, Bi or Po can be far wider than the real one, as it is in PbTe and Bi₂Te₃.", "With spin–orbit coupling a gap in r²SCAN+rVV10 is usually too narrow, so it needn't be nearer the real one than the gap without."], "caution": "Some of these results are doubtful; see the notes after them.", "structure": {"cell": {"a": 15.743, "b": 4.322, "c": 10.221, "beta": 94.42}, "sites": [["Bi", "4i", 0.0225, 0, 0.2891], ["Bi", "4i", 0.2319, 0, 0.6937], ["Te", "4i", 0.1737, 0, 0.1364], ["Te", "4i", 0.3641, 0, 0.5049], ["Te", "4i", 0.4288, 0, 0.1387]], "relaxed_in": "r²SCAN+rVV10", "starting_structure": "a calculated one from the Materials Cloud three-dimensional crystals database, as copied in the data set Massive Atomic Diversity"}, "values": {"host_band_gap_eV": 0.54, "stable_charges": [1, 0], "transition_levels": [{"charges": "+1/0", "above_valence_band_eV": 0.54, "below_conduction_band_eV": 0.0, "kind": "shallow donor"}]}, "ground_state": {"method": "r²SCAN+rVV10", "program": "our DFT code", "energy_above_hull_meV_per_atom": 66, "magnetic_order": "none"}, "notes_on_the_results": {"notes": ["Charges from +1 to −1 were calculated, in a supercell of 50 atoms whose images lie 10.2 Å apart. There, at one mean-value k-point, away from Γ, VASP relaxed nine defect structures with PBEsol, and then, with r²SCAN+rVV10, the best at each charge that the defect held. A relaxation stops, often at its first step in the second functional, once it is predicted to gain under 4 meV more in the first or 8 meV in the second, and that gain is counted. One that runs out of steps may have up to 50 meV left. The size correction (after Kumagai and Oba) uses a static permittivity of 20 to 104 by axis, from our DFT code's perturbation theory with r²SCAN. That functional gives this crystal a direct gap of only 0.52 eV, so the permittivity is a rough one, from a coarse k-mesh that avoids the points of high symmetry. Of three sites it is on the one that is lowest at a charge of −1, by 0.16 and 0.52 eV in PBEsol. Its other charges were started only there, and on another site its levels may differ.", "VASP then ran HSE06 on three of the defect's structures and on the perfect cell, with the atoms held. Those are the states that were stable in r²SCAN or might become so, and the hybrid hasn't tested any other charge. The valence-band top is the perfect cell's highest level, moved by r²SCAN's step from its k-point to the true top, and the gap of 0.5 eV is HSE06's by our DFT code. Spin–orbit coupling is left out, and may narrow that gap by up to about 1 eV.", "As the Fermi level rises through the gap, the defect's charge goes from +1 to 0. (+1/0) is shallow: no deeper state of its electron was found, and a hydrogen-like model with a calculated band mass of 0.15 free-electron masses binds it by under 0.01 eV. No negative state was found to be stable in the gap (though the crossing (+1/−1) lies only 0.04 eV inside the conduction band).", "Counting from the valence-band top, the study from r²SCAN+rVV10's energies, in the same gap, has (+1/0) shallow, under 0.01 eV from the conduction-band bottom by a hydrogen-like model.", "At a charge of +1, it has 1 Te at 2.92 Å and 2 Bi at 3.10 Å, where Te had 2 Bi at 2.98 Å, and lies 0.5 Å off the site.", "The remaining notes are on the crystal's structure and ground state.", "The crystal lies 66 meV per atom above another structure of this formula, a measured one (COD 9012064) in space group R-3m."]}, "run_times": {"this_property": ["Our DFT code, r²SCAN single point, 2 runs (10 atoms): 9 s (36 k-points) and 16 s (120 k-points) on 4 vCPUs (AMD EPYC).", "Our DFT code, r²SCAN single point with band energies, 3 runs (10 atoms, 81 k-points): from 9 s (bands at 47 k-points) to 14 s (bands at 132 k-points) on 16 vCPUs, summing to 35 s.", "Our DFT code, r²SCAN single point with band energies, 2 runs (10 atoms): 14 s (60 k-points, bands at 4 k-points) and 16 s (81 k-points, bands at 20 k-points) on 4 vCPUs (AMD EPYC).", "Our DFT code, HSE06 single point with band energies (10 atoms, 60 k-points, bands at 8 k-points): 5.0 min on 16 vCPUs (Intel Xeon).", "Our DFT code, r²SCAN DFPT permittivity and Born charges with their ground state (10 atoms, 30 k-points): 2.4 min on 16 vCPUs (AMD EPYC).", "Our DFT code, r²SCAN DFPT Γ-point phonons with their ground state (10 atoms, 30 k-points): 7.5 min on 16 vCPUs (AMD EPYC).", "pydefect, finite-size charge corrections, 10 runs: 2 to 3 s each on 4 vCPUs, summing to 25 s.", "Its runs, timed or not, include those on the perfect crystal, and the semilocal search for the defect's structures."]}}